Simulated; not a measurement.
{"formula": "Sc2ZrSnC", "space_group": "P4/mmm", "property": "Bader charges", "method": {"name": "r²SCAN, with Bader's analysis of the density", "program": "our DFT code", "known_error": "In our tests on over 100 crystals, our DFT code's and VASP's mean charges of an element differed by 0.01 e in the median, and by about 0.3 e at most, in perchlorates, where our DFT code's match a calculation with all the electrons."}, "notes": ["A Bader charge is not an oxidation state: in a salt it's usually smaller, and in an alloy it also counts how the atoms share the space.", "Our own script averages the atoms' charges, and gives any maximum of the density on a bond between two like atoms of a non-metal or metalloid to those atoms.", "Electrons between the atoms, as in an electride, count as an atom's unless the density has a maximum there.", "The values leave out spin–orbit coupling."], "values": {"mean_charges_e": {"Sc": 1.5, "Zr": 1.38, "Sn": -2.03, "C": -2.35}, "mean_basin_volumes_Å3": {"Sc": 11.5, "Zr": 16.3, "Sn": 37.2, "C": 16.6}}, "structure": {"cell": {"a": 4.516, "c": 4.562}, "sites": [["Sc", "2e", 0, 0.5, 0.5], ["Zr", "1a", 0, 0, 0], ["Sn", "1c", 0.5, 0.5, 0], ["C", "1b", 0, 0, 0.5]], "relaxed_in": "r²SCAN", "starting_structure": "a calculated one from the Alexandria database"}, "ground_state": {"method": "r²SCAN", "program": "our DFT code", "energy_above_hull_meV_per_atom": 57, "magnetic_order": "none"}, "run_times": {"this_property": ["Our DFT code, r²SCAN single point with Bader charges (5 atoms, 896 k-points): 13 s on 4 vCPUs (AMD EPYC)."]}}